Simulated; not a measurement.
{"formula": "Y2RhSi3", "space_group": "P6_3/mmc", "property": "surface energy and work function", "of": {"face": "(0 0 0 1)", "terminations": ["Rh, with 6 Si at 0.22 Å beneath it as cut", "4 Y, with Rh at 1.77 Å beneath it as cut"]}, "method": {"name": "r²SCAN on a slab", "program": "dft", "known_error": "In our r²SCAN tests, work functions were 0.2 eV too low on average and up to 0.7 (37 faces of 16 crystals), and five elements' mean surface energies within 21% of measurement; compounds' are untested."}, "notes": ["The surface stress is rough: in our test on one face of a metal, it went from 0.8 to 1.9 N/m with the mesh and the thickness.", "The cut breaks 31.4 Y–Si (3.04 to 3.12 Å) and 10.5 Y–Rh (3.02 to 3.16 Å) bonds per nm², for the two new faces together.", "The slab's two sides differ, so its energy and stress are their means, and any pair of numbers is in the order of the terminations.", "The slab is bare and stoichiometric. A learned potential (PET-OMat) chose its cut and starting positions, from which r²SCAN relaxed it, with its middle held. A reconstruction may have been missed, and no other thickness was tried."], "values": {"mean_surface_energy_J_per_m2": 1.88, "work_function_eV": [5.21, 3.59], "mean_tensile_surface_stress_averaged_over_directions_N_per_m": 1.2, "outer_atoms_move_out_from_slab_middle_A": [{"Rh": -0.16}, {"Y": -0.13}]}, "structure": {"cell": {"a": 8.139, "c": 7.965}, "sites": [["Y", "2b", 0, 0, 0.25], ["Y", "6h", 0.4927, 0.9854, 0.25], ["Rh", "4f", "1/3", "2/3", 0.5282], ["Si", "12k", 0.1672, 0.3344, 0.5001]], "relaxed_in": "r²SCAN", "starting_structure": "a calculated one from the Materials Project", "slab": {"atoms": 48, "thickness_A": 15.9, "surface_cell": {"a": 8.14, "b": 8.14, "gamma": 120.0}}}, "ground_state": {"method": "r²SCAN", "program": "dft", "energy_above_hull_meV_per_atom": 0, "magnetic_order": "none"}, "notes_on_the_results": {"notes": ["Another cut of this face gives 1.84 J/m², as the mean of its two sides."]}, "run_times": {"this_property": ["The learned potential PET-OMat, first guess at the structure, which DFT may not use (24 atoms): 12 s on 4 vCPUs (AMD EPYC).", "The learned potential PET-OMat, screening and relaxations of candidate slabs, 4 runs: from 62 s (at most 112 atoms, 1 face) to 4.0 min (at most 112 atoms, 9 faces) on 16 vCPUs (AMD EPYC), summing to 9.2 min.", "r²SCAN relaxation in a fixed cell, 6 runs (48 atoms, 25 k-points, cell with vacuum): from 33 s (5 steps) to 73 s (6 steps) on 16 vCPUs (AMD EPYC), summing to 5.7 min.", "r²SCAN single point, 9 runs: from 13 s (24 atoms, 441 k-points) to 1.9 min (24 atoms, 637 k-points) on 16 vCPUs (AMD EPYC), summing to 7.3 min.", "Together these used 5.9 vCPU-hours.", "These runs were for 6 cuts of its faces together."]}}